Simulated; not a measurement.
{"formula": "LaMgRhGe2", "space_group": "I-4m2", "property": "relaxed structure and formation energy", "method": {"name": "r²SCAN", "program": "dft", "known_error": "On alloys and other crystals with few anions or none in our tests, it missed measured formation enthalpies by 0.05 eV per atom and volumes by 1.5% on average. Its competing phases and elements may have used any of our builds. Put on one zero, their energies agreed within 0.13 meV per atom in nine of ten, but about one magnetic run in fifty ended in another state."}, "notes": ["A learned potential took the relaxation's first steps, and DFT finished it. No distortion of lower symmetry was looked for, except any that an order of spins or orbitals brings, so the crystal may be unstable against one.", "The hull is built from a list of measured and predicted phases of these elements, in the same method. Most of those were relaxed by a learned potential and then loosely by DFT, which in a few left the potential's cell as it was.", "In our tests the cohesive energies of 22 transition metals missed by 0.4 eV per atom on average, and a compound carries its elements' errors in proportion.", "The states at the Fermi level are averaged over about 0.1 eV.", "The formation energy is relative to double hcp La, hcp Mg, fcc Rh and diamond Ge.", "Our list of phases has no other structure of this formula, so none was compared."], "values": {"formation_energy_eV_per_atom": -0.781, "energy_above_hull_meV_per_atom": 28, "cohesive_energy_eV_per_atom": 4.55, "band_gap_eV": 0.0, "states_at_fermi_level_per_eV_per_atom": 0.35, "unenhanced_sommerfeld_coefficient_mJ_per_K2_per_mol_of_atoms": 0.83, "density_g_per_cm3": 6.9, "volume_Å3_per_atom": 19.8, "magnetic_order": "none", "dimensions_of_bonding": 3, "is_polar": false, "nearest_neighbours_Å": {"Ge–Ge": 2.55, "Mg–Ge": 2.6, "Rh–Ge": 2.6, "La–Ge": 3.24}, "neighbours": {"La": "8 Ge at 3.24 Å, 4 Mg at 3.50 Å and 4 Rh at 3.50 Å", "Mg": "4 Ge at 2.60 Å, 4 Rh at 2.98 Å and 4 La at 3.50 Å", "Rh": "4 Ge at 2.60 Å, 4 Mg at 2.98 Å and 4 La at 3.50 Å", "Ge": "1 Ge at 2.55 Å, 2 Mg at 2.60 Å, 2 Rh at 2.60 Å and 4 La at 3.24 Å"}, "lowest_mixture_of_other_formulas": [{"formula": "LaRh2Ge2", "space_group": "I4/mmm", "share_of_atoms": 0.444, "formation_energy_eV_per_atom": -0.967, "structure_is_from": "the Materials Project"}, {"formula": "La4Mg5Ge6", "space_group": "Cmc2_1", "share_of_atoms": 0.333, "formation_energy_eV_per_atom": -0.749}, {"formula": "Mg2Ge", "space_group": "Fm-3m", "share_of_atoms": 0.133, "formation_energy_eV_per_atom": -0.351, "structure_is_from": "the Materials Project"}, {"formula": "LaRhGe2", "space_group": "Cmcm", "share_of_atoms": 0.089, "formation_energy_eV_per_atom": -0.931, "structure_is_from": "the Materials Project"}], "energy_above_that_mixture_meV_per_atom": 28}, "structure": {"cell": {"a": 4.207, "c": 11.185}, "sites": [["La", "2a", 0, 0, 0], ["Mg", "2c", 0, 0.5, 0.25], ["Rh", "2d", 0, 0.5, 0.75], ["Ge", "4e", 0, 0, 0.3859]], "relaxed_in": "r²SCAN", "before_relaxation": {"source": "a calculated one from the Open Quantum Materials Database", "space_group": "I-4m2", "cell": {"a": 4.21, "c": 11.291}, "sites": [["La", "2a", 0, 0, 0], ["Mg", "2c", 0, 0.5, 0.25], ["Rh", "2d", 0, 0.5, 0.75], ["Ge", "4e", 0, 0, 0.3867]]}}, "notes_on_the_results": {"notes": ["No lower state came from starting with parallel or opposed spins."]}, "run_times": {"relaxation_and_ground_state": ["The learned potential PET-MAD, first guess at the structure, which DFT may not use (5 atoms): 12 s on 4 vCPUs (AMD EPYC).", "r²SCAN single point, 10 runs: from 10 s (5 atoms, 400 k-points, light settings) to 33 s (10 atoms, 200 k-points, spin-polarised, light settings) on 4 vCPUs (AMD EPYC), summing to 3.0 min.", "r²SCAN single point (10 atoms, 288 k-points, spin-polarised, light settings): 12 s on 16 vCPUs (AMD EPYC).", "r²SCAN relaxation (5 atoms, 400 k-points, 5 steps): 19 s on 4 vCPUs (AMD EPYC).", "r²SCAN single point with band energies (5 atoms, 512 k-points, bands at 187 k-points): 27 s on 4 vCPUs (AMD EPYC).", "Together these used 19 vCPU-minutes."]}}